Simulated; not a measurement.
{"formula": "La2Pt4Ga3Sb", "space_group": "P-4m2", "property": "Mössbauer parameters", "of": {"nucleus": "121Sb"}, "method": {"name": "r²SCAN", "program": "dft", "known_error": "In our tests its isomer shifts missed 16 measured ones by 0.5 mm/s on average, and its quadrupole couplings missed 83 measured ones of various elements, three of them Sb's, by 10% in the median."}, "notes": ["The parameters are for atoms at rest. Velocities are for the γ ray of 37.13 keV. The coupling is eQVzz, for the ground level's tabulated quadrupole moment Q of −543 mb (Stone, IAEA, INDC(NDS)-0833, 2021).", "The isomer shift is against InSb, from the density at the nucleus by a straight line that is fitted to the measured shifts of 16 sites. In our tests that line put InSb itself at +0.47 mm/s, and not at zero. How well it ranks similar crystals hasn't been tested.", "Spin–orbit coupling is left out, which can move the gradients at and beside Pt and Sb. In our tests it moved some heavy elements' by next to nothing, and Bi's in Bi₂Se₃ by over half."], "structure": {"cell": {"a": 4.467, "c": 10.202}, "sites": [["La", "2g", 0, 0.5, 0.2426], ["Pt", "1a", 0, 0, 0], ["Pt", "1b", 0.5, 0.5, 0], ["Pt", "2g", 0, 0.5, 0.636], ["Ga", "1c", 0.5, 0.5, 0.5], ["Ga", "2g", 0, 0.5, 0.88], ["Sb", "1d", 0, 0, 0.5]], "relaxed_in": "r²SCAN", "starting_structure": "a calculated one from the Alexandria database"}, "values": {"sites": {"Sb": {"isomer_shift_mm_per_s": 1.64, "quadrupole_coupling_mm_per_s": 4.85, "Vzz_1e21_V_per_m2": -11.1, "asymmetry": 0, "Vzz_axis": "along c"}}}, "ground_state": {"method": "r²SCAN", "program": "dft", "energy_above_hull_meV_per_atom": 33, "magnetic_order": "none"}, "notes_on_the_results": {"notes": ["By Löwdin's projections, Sb's valence shell holds 1.49 s and 3.33 p electrons, of which the p orbital along the axis of Vzz holds 1.20 electrons, and the two across it 1.07 each on average. These counts move charge from anions to cations, so they compare only between sites with like neighbours, and to about 0.03 electron. In our tests an imbalance of under 0.2 electron followed the gradient poorly. In a few test crystals an s electron was worth about −19 mm/s of shift, and a p electron +1."]}, "run_times": {"this_property": ["r²SCAN single point with electric field gradients, 2 runs (10 atoms): 23 s (968 k-points) and 30 s (1,960 k-points) on 16 vCPUs (AMD EPYC).", "r²SCAN single point (10 atoms, 432 k-points): 44 s on 4 vCPUs (AMD EPYC).", "Together these used 17 vCPU-minutes."]}}